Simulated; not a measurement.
{"formula": "C16H13IN2O", "space_group": "P-1", "property": "spin–orbit splittings at the band edges", "method": {"name": "r²SCAN with spin–orbit coupling", "program": "dft", "known_error": "In our tests on 11 semiconductors with no atom heavier than tellurium, r²SCAN's split-off energies were typically 5% under the measured ones (in Carrier and Wei, arXiv:cond-mat/0403409), while its gaps are usually too narrow, and its spin splittings have had only one test against measurement (Sakano et al., arXiv:1205.3005)."}, "notes": ["The bands, and so the gap, were made self-consistent with spin–orbit coupling, with no atom moved.", "The crystal has an inversion, which with time reversal keeps every level twofold, so no band's spins are split.", "Coordinates of k are in the reciprocal axes of the conventional cell.", "The remaining notes are on the crystal's structure and ground state.", "In a crystal of molecules, the gap in r²SCAN+rVV10 was typically 35 to 45% narrower than by G₀W₀ in our tests."], "structure": {"cell": {"a": 8.256, "b": 8.544, "c": 9.891, "alpha": 102.16, "beta": 95.86, "gamma": 95.49}, "sites": [["C", "2i", 0.0226, 0.448, 0.3224], ["C", "2i", 0.0424, 0.1913, 0.3516], ["C", "2i", 0.1166, 0.0606, 0.3778], ["C", "2i", 0.1348, 0.3689, 0.7195], ["C", "2i", 0.1362, 0.3391, 0.3593], ["C", "2i", 0.1402, 0.7946, 0.6825], ["C", "2i", 0.1845, 0.9532, 0.9309], ["C", "2i", 0.2301, 0.9313, 0.797], ["C", "2i", 0.2478, 0.5302, 0.7369], ["C", "2i", 0.2632, 0.0797, 0.036], ["C", "2i", 0.2867, 0.0812, 0.4122], ["C", "2i", 0.305, 0.36, 0.3936], ["C", "2i", 0.3557, 0.0364, 0.7696], ["C", "2i", 0.3802, 0.2286, 0.4203], ["C", "2i", 0.3893, 0.1853, 0.0099], ["C", "2i", 0.4345, 0.1614, 0.8765], ["H", "2i", 0.0465, 0.9446, 0.3705], ["H", "2i", 0.0883, 0.8702, 0.953], ["H", "2i", 0.1298, 0.3344, 0.8197], ["H", "2i", 0.1766, 0.2696, 0.6481], ["H", "2i", 0.1496, 0.7183, 0.4789], ["H", "2i", 0.2282, 0.0957, 0.1401], ["H", "2i", 0.3247, 0.5285, 0.6529], ["H", "2i", 0.3252, 0.5619, 0.837], ["H", "2i", 0.3459, -0.0212, 0.4313], ["H", "2i", 0.3759, 0.4748, 0.3974], ["H", "2i", 0.3905, 0.0195, 0.6658], ["H", "2i", 0.4501, 0.283, 0.0929], ["H", "2i", 0.5125, 0.2395, 0.4446], ["O", "2i", 0.2217, 0.7838, 0.5638], ["N", "2i", 0.0314, 0.6017, 0.3341], ["N", "2i", 0.1256, 0.6413, 0.7291], ["I", "2i", 0.3694, 0.6885, 0.1682]], "relaxed_in": "r²SCAN+rVV10", "starting_structure": "a measured one from the Crystallography Open Database"}, "values": {"r²SCAN_gap_without_the_coupling_eV": 3.22, "r²SCAN_gap_with_the_coupling_eV": 3.22, "valence_top_at": "near k = (−0.5, 0.04, 0.37)", "conduction_bottom_at": "near k = (0.33, 0.33, 0.08)", "valence_spin_splitting_meV": 0, "valence_spin_splitting_coefficient_α_eV_Å": 0, "conduction_spin_splitting_meV": 0, "conduction_spin_splitting_coefficient_α_eV_Å": 0}, "ground_state": {"method": "r²SCAN+rVV10", "program": "dft", "energy_above_hull_meV_per_atom": 240, "magnetic_order": "none"}, "notes_on_the_results": {"notes": ["Without the coupling, neither edge is a threefold level that lies clear of the other bands, so no split-off energy is given.", "The remaining notes are on the crystal's structure and ground state.", "Its volume ends 6% smaller than in the measured structure from which it began. The calculation leaves out thermal and zero-point expansion."]}, "run_times": {"this_property": ["r²SCAN single point, 2 runs (66 atoms): 7 s (18 k-points) and 28 s (72 k-points) on 16 vCPUs (Intel Xeon).", "r²SCAN single point with band energies, 3 runs (66 atoms, 18 k-points): from 21 s (bands at 38 k-points) to 52 s (bands at 78 k-points) on 16 vCPUs (Intel Xeon), summing to 99 s.", "r²SCAN+SOC single point with band energies (66 atoms, 18 k-points, with a search for the band edges over many further k-points): 52 s on 16 vCPUs (Intel Xeon).", "Together these used 50 vCPU-minutes."]}}